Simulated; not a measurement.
{"formula": "CoCrSe2", "space_group": "Pmm2", "property": "relaxed structure and formation energy", "method": {"name": "r²SCAN+rVV10", "program": "dft", "known_error": "On layered crystals in our tests, it missed measured formation enthalpies by 0.08 eV per atom and volumes by 1.9% on average. Its competing phases and elements may have used one too. Put on one zero, their energies agreed within 0.13 meV per atom in nine of ten, but about one magnetic run in fifty ended in another state."}, "notes": ["The hull is built from a list of measured and predicted phases of these elements, in the same method. Most of those were relaxed by a learned potential and then loosely by DFT, which in a few left the potential's cell as it was.", "In our tests the cohesive energies of 22 transition metals missed by 0.4 eV per atom on average, and a compound carries its elements' errors in proportion.", "The states at the Fermi level are averaged over about 0.1 eV.", "A label such as Se1 counts that element's sites, in the structure's order.", "Without a U, r²SCAN+rVV10 can turn an insulating sulfide or selenide with moments into a metal, as r²SCAN did GaV₄S₈ in our tests, though most such metals had no gap in HSE06 either.", "r²SCAN+rVV10 can give a metal moments that are too large, or that the real one lacks, and can choose the wrong order.", "r²SCAN puts the magnetic metals Cr, Fe and Co too low in energy beside many of their compounds, so this crystal's energy above the hull may be too high."], "values": {"formation_energy_eV_per_atom": -0.436, "energy_above_hull_meV_per_atom": 179, "cohesive_energy_eV_per_atom": 3.97, "band_gap_eV": 0.0, "states_at_fermi_level_per_eV_per_atom": 0.29, "unenhanced_sommerfeld_coefficient_mJ_per_K2_per_mol_of_atoms": 0.68, "density_g_per_cm3": 5.42, "volume_Å3_per_atom": 20.6, "magnetic_order": "antiferromagnetic", "kind_of_order_is_decided_in_this_method": true, "net_moment_μB_per_formula_unit": 0.0, "dimensions_of_bonding": 2, "is_polar": false, "nearest_neighbours_Å": {"Co–Se": 2.4, "Cr–Se": 2.41}, "neighbours": {"Co": "4 Se (2 at 2.40 and 2 at 2.42 Å) and 4 Cr at 2.73 Å [CoSe₄ tetrahedron]", "Cr": "4 Se at 2.41 Å and 4 Co at 2.73 Å [CrSe₄ tetrahedron]", "Se1": "2 Co at 2.40 Å and 2 Cr at 2.41 Å", "Se2": "2 Cr at 2.41 Å and 2 Co at 2.42 Å"}, "shortest_distances_of_other_pairs_Å": {"Co–Co": 3.85, "Cr–Cr": 3.85}, "lowest_mixture_of_other_formulas": [{"formula": "CoCr2Se4", "space_group": "Fd-3m", "share_of_atoms": 0.875, "formation_energy_eV_per_atom": -0.703, "structure_is_from": "our own calculations"}, {"formula": "Co", "share_of_atoms": 0.125}], "energy_above_that_mixture_meV_per_atom": 179}, "structure": {"cell": {"a": 3.852, "b": 3.874, "c": 5.521}, "sites": [["Co", "1a", 0, 0, 0], ["Cr", "1d", 0.5, 0.5, 0.0043], ["Se", "1b", 0, 0.5, 0.7425], ["Se", "1c", 0.5, 0, 0.264]], "relaxed_in": "r²SCAN+rVV10", "before_relaxation": {"source": "a calculated one from the Alexandria database", "space_group": "Pm", "cell": {"a": 3.819, "b": 3.82, "c": 6.286, "beta": 92.78}, "sites": [["Co", "1a", 0, 0, 0], ["Cr", "1b", 0.5001, 0.5, 0], ["Se", "1a", 0.5181, 0, 0.2278], ["Se", "1b", 0.9819, 0.5, 0.7723]]}}, "notes_on_the_results": {"notes": ["DFT reaches this structure both by itself and after a learned potential has taken the relaxation's first steps. No distortion of lower symmetry was looked for, except any that an order of spins or orbitals brings, so the crystal may be unstable against one.", "The crystal's structure is within 0.1 Å of space group P-4m2.", "The crystal's relaxation began in space group Pm with 4 atoms in the primitive cell, and ended within 0.03 Å of the higher symmetry of space group Pmm2.", "Through its 4 Se, Co shares edges with 4 Cr, and corners with 4 Co (Co–Se–Co 106 to 107°). Through its 4 Se, Cr shares edges with 4 Co, and corners with 4 Cr (Cr–Se–Cr 106 to 107°).", "The strongest bonds, judged by their lengths, form layers, and the shortest contact between those is Se–Se at 3.80 Å.", "The formation energy is relative to ferromagnetic fcc Co (lower in r²SCAN+rVV10 than its usual form), antiferromagnetic bcc Cr and trigonal Se.", "No other structure of this formula was found to lie lower.", "It has no gap, as the valence and conduction bands overlap, by at least 0.41 eV."]}, "run_times": {"relaxation_and_ground_state": ["The learned potential PET-OMat, first guess at the structure, which DFT may not use (4 atoms): 8 s on 4 vCPUs (AMD EPYC).", "r²SCAN+rVV10 single point, 5 runs (4 atoms, spin-polarised): from 1.8 min (90 k-points) to 6.5 min (480 k-points, light settings) on 4 vCPUs (AMD EPYC), summing to 22 min.", "r²SCAN+rVV10 single point (8 atoms, 240 k-points, spin-polarised, light settings): 94 s on 16 vCPUs (AMD EPYC).", "r²SCAN+rVV10 relaxation, 11 runs: from 9 s (4 atoms, 200 k-points, spin-polarised, 2 steps) to 2.1 min (16 atoms, 120 k-points, spin-polarised, 14 steps) on 16 vCPUs (AMD EPYC), summing to 8.1 min.", "r²SCAN+rVV10 relaxation (4 atoms, 480 k-points, 6 steps): 26 s on 4 vCPUs (AMD EPYC).", "r²SCAN+rVV10 single point, 6 runs (4 atoms, light settings): from 12 s (490 k-points) to 26 s (480 k-points, spin-polarised) on 4 vCPUs (AMD EPYC), summing to 1.8 min.", "r²SCAN+rVV10 single point, 11 runs (spin-polarised, light settings): from 11 s (8 atoms, 270 k-points) to 21 s (16 atoms, 128 k-points) on 16 vCPUs (AMD EPYC), summing to 2.4 min.", "r²SCAN+rVV10 single point with band energies, 4 runs (8 atoms, 1,350 k-points, spin-polarised): from 27 s (bands at 10 k-points) to 81 s (bands at 787 k-points) on 16 vCPUs (AMD EPYC), summing to 3.1 min.", "Together these used 5.7 vCPU-hours."]}}